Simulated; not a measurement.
{"formula": "NaTlGaBr3", "space_group": "P2_1/m", "property": "electric field gradients and quadrupole couplings", "method": {"name": "r²SCAN+rVV10", "program": "dft", "known_error": "In our tests on 74 crystals, 83 quadrupole couplings of various elements lay typically 10% from the measured ones, and within 25% four times in five, though small ones can be far off."}, "notes": ["The gradients are for atoms at rest. Vzz is the tensor's principal value of largest size. A coupling is the size of eQVzz/h, for the isotope's tabulated quadrupole moment Q (Stone, IAEA, INDC(NDS)-0833, 2021). A site's number counts its element's sites in the structure's order.", "Spin–orbit coupling is left out, which can move the gradients at and beside Tl. In our tests it moved some heavy elements' by next to nothing, and Bi's in Bi₂Se₃ by over half.", "We haven't compared a gradient at Tl with measurement, so the known error doesn't cover it.", "The remaining notes are on the crystal's structure and ground state.", "Without spin–orbit coupling, the gap in r²SCAN+rVV10 of a halide of Tl or Pb is typically about 10% too narrow."], "caution": "Some of these results are doubtful; see the notes after them.", "values": {"sites": {"Na": {"Vzz_1e21_V_per_m2": -0.195, "asymmetry": 0.05, "isotope": "23Na", "quadrupole_coupling_size_MHz": 0.49, "highest_NQR_line_MHz": 0.245}, "Tl": {"Vzz_1e21_V_per_m2": -10.9, "asymmetry": 0.46}, "Ga": {"Vzz_1e21_V_per_m2": 3.5, "asymmetry": 0.88, "isotope": "69Ga", "quadrupole_coupling_size_MHz": 14.5, "highest_NQR_line_MHz": 8.12}, "Br1": {"Vzz_1e21_V_per_m2": -6.5, "asymmetry": 0.48, "Vzz_axis": "at 57° to its shortest bond (to Na)", "isotope": "79Br", "quadrupole_coupling_size_MHz": 48.5, "highest_NQR_line_MHz": 25.1}, "Br2": {"Vzz_1e21_V_per_m2": -9.29, "asymmetry": 0.17, "Vzz_axis": "along c (towards a neighbouring Na)", "isotope": "79Br", "quadrupole_coupling_size_MHz": 69.3, "highest_NQR_line_MHz": 34.8}, "Br3": {"Vzz_1e21_V_per_m2": 17.0, "asymmetry": 0.21, "Vzz_axis": "towards a neighbouring Ga", "isotope": "79Br", "quadrupole_coupling_size_MHz": 127, "highest_NQR_line_MHz": 63.8}}}, "structure": {"cell": {"a": 8.358, "b": 4.171, "c": 10.816, "beta": 104.77}, "sites": [["Na", "2e", 0.1442, 0.25, 0.1497], ["Tl", "2e", 0.7512, 0.25, 0.2885], ["Ga", "2e", 0.6062, 0.25, 0.5443], ["Br", "2e", 0.1133, 0.25, 0.8806], ["Br", "2e", 0.1535, 0.25, 0.4249], ["Br", "2e", 0.5951, 0.25, 0.7792]], "relaxed_in": "r²SCAN+rVV10", "starting_structure": "a calculated one from the Alexandria database"}, "ground_state": {"method": "r²SCAN+rVV10", "program": "dft", "energy_above_hull_meV_per_atom": 81, "magnetic_order": "none"}, "notes_on_the_results": {"notes": ["By Löwdin's projections, Br1's p orbital along the axis of Vzz holds 1.92 electrons, and the two across it 1.83 each on average; Br2's p orbital along the axis of Vzz holds 1.87 electrons, and the two across it 1.74 each on average; Br3's p orbital along the axis of Vzz holds 1.68 electrons, and the two across it 1.87 each on average. These counts move charge from anions to cations, so they compare only between sites with like neighbours, and to about 0.03 electron. In our tests an imbalance of under 0.2 electron followed the gradient poorly.", "Where the asymmetry is near 1, Vzz's sign and axis say little."]}, "run_times": {"this_property": ["r²SCAN+rVV10 single point with electric field gradients (12 atoms, 120 k-points): 9 s on 16 vCPUs (Intel Xeon).", "r²SCAN+rVV10 single point (12 atoms, 120 k-points): 21 s on 16 vCPUs (Intel Xeon).", "Together these used 8.0 vCPU-minutes."]}}